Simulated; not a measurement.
{"material": "Ti₃Pd₅ on 3C-SiC(001)", "family": "contacts to silicon carbide", "design": {"semiconductor": "3C-SiC", "face": "(001)", "contact": "Ti3Pd5"}, "name": "Ti₃Pd₅ on 3C-SiC(001)", "semiconductor": "3C-SiC", "semiconductor_face": "(001)", "contact": "Ti3Pd5", "contact_structure": "relaxed from COD 1522190", "contact_space_group": "P4/mmm", "spin": "none, so any magnetic order is left out", "terminating_element": null, "segregated_element": null, "method": "Periodic cells of alternating semiconductor and contact, each with two interfaces and its own orientation of the contact, which takes the strain. The learned potential PET-MAD chose each cell's endings and arrangement. Our DFT code then relaxed all but the semiconductor's middle in r²SCAN (PAW, 480 eV). A barrier joins r²SCAN's Fermi level to the bulk's HSE06 band edges through the electrostatic potential in that middle, with spin–orbit coupling in the valence edge. It and the interface energy are means of the cell's two interfaces. The interface energy is against the bulk semiconductor and the strained contact, whose strain energy is the learned potential's, at the chemical potentials given, which are in the middle of any range that is left free, and against the pure element for any added atoms. That with no reservoir has each cell at the potentials that favour it least, of those that the two crystals allow. A relaxation has settled once its forces are under 0.12 eV/Å and the next step promises under 0.03 eV, or once they are under 0.35 eV/Å and two steps have gained under 0.03 eV.", "check_against_measurements": {"summary": "This method failed its comparison with measurements on such contacts. Against 8 published barriers of cleanly laid or reacted contacts on bare 6H-SiC, it was 0.39 eV off (root mean square), and 0.18 eV too high on average. Seven more, on oxygen-covered 3C-SiC, were 0.71 eV too low. Over all 15, the difference between two contacts was 0.51 eV off, which is worse than the 0.41 eV of predicting none, and had the right sign in only 12 of 23 pairs that differ by 0.2 eV or more. Most compounds, and interface energies, are unchecked. The calculated gaps are 0.11 to 0.14 eV under the measured ones in Hara's thesis (Kyoto University). So these values are this method's, and aren't known to be a real contact's.", "properties": {}}, "notes": ["with one cell, the barrier is that of the arrangement found, and another search could give a different one", "every interface is clean and at 0 K; the search lets the outer 3 to 4 Å of each crystal mix, which for a reactive metal can take up most or all of the contact, as that may be only 11 Å thick", "the search is short and can miss the lowest arrangement, and the barriers have no image lowering or band bending", "the k-mesh is shifted to leave out the zone's centre, so states at a band's very edge aren't sampled; a negative barrier means that the Fermi level lies in the band, and its size is rough", "VASP supplied the band edges' small steps from the k-mesh to the true extrema, and the spin–orbit shift"], "electron_barrier_eV": 0.37, "hole_barrier_eV": 1.86, "hse06_band_gap_eV": 2.22, "interface_energy_J_per_m2": 0.64, "interface_energy_with_no_reservoir_J_per_m2": 1.38, "values_are": "means over the cells", "cells_without_a_result": 0, "barrier_standard_error_eV": 0.27, "barrier_standard_error_is": "from the 0.27 eV by which such a contact's cells usually scatter", "chemical_potentials_against_the_elements_eV": {"Si": -0.36, "C": -0.36, "Ti": -0.86, "Pd": -0.51}, "cells": [{"contact_face": "(001)", "contact_strains_percent": [-6.0, -6.0], "area_angstrom2": 37.9, "formula": "C36Pd24Si40Ti12", "electron_barrier_eV": 0.37, "hole_barrier_eV": 1.86, "interface_energy_J_per_m2": 0.64, "k_mesh": [4, 4, 1], "largest_force_eV_per_angstrom": 0.043, "relaxation_settled": true, "thickest_mixed_layer_angstrom": 0.0, "contact_atoms": 36, "contact_atoms_over_3.6_angstrom_from_the_semiconductors": 28, "structure_from_the_learned_potential": {"lattice_angstrom": [[6.157, 0.0, 0.0], [0.0, 6.157, 0.0], [3.075, -0.024, 35.682]], "species": ["Pd", "Pd", "Pd", "Pd", "Ti", "Ti", "Ti", "Ti", "Pd", "Pd", "Pd", "Pd", "Si", "Si", "Si", "Si", "C", "C", "C", "C", "Si", "Si", "Si", "Si", "C", "C", "C", "C", "Si", "Si", "Si", "Si", "C", "C", "C", "C", "Si", "Si", "Si", "Si", "C", "C", "C", "C", "Si", "Si", "Si", "Si", "C", "C", "C", "C", "Si", "Si", "Si", "Si", "C", "C", "C", "C", "Si", "Si", "Si", "Si", "C", "C", "C", "C", "Si", "Si", "Si", "Si", "C", "C", "C", "C", "Si", "Si", "Si", "Si", "C", "C", "C", "C", "Si", "Si", "Si", "Si", "Pd", "Pd", "Pd", "Pd", "Ti", "Ti", "Ti", "Ti", "Pd", "Pd", "Pd", "Pd", "Pd", "Pd", "Pd", "Pd", "Ti", "Ti", "Ti", "Ti", "Pd", "Pd", "Pd", "Pd"], "cartesian_positions_angstrom": [[6.16, 4.633, -15.158], [6.16, 1.555, -15.158], [3.079, 4.633, -15.158], [3.08, 1.555, -15.158], [4.62, 0.012, -13.781], [4.62, 3.091, -13.781], [1.542, 0.012, -13.779], [1.542, 3.091, -13.778], [0.001, 4.629, -12.206], [3.082, 1.55, -12.206], [3.081, 4.629, -12.206], [6.157, 1.55, -12.206], [1.54, 1.545, -10.359], [4.619, 4.623, -10.358], [1.54, 4.623, -10.359], [4.619, 1.545, -10.358], [1.538, 3.084, -9.259], [1.538, 0.005, -9.26], [4.616, 3.083, -9.259], [4.616, 6.163, -9.259], [6.156, 3.083, -8.171], [-0.0, 0.004, -8.171], [3.078, 3.083, -8.171], [3.078, 0.004, -8.171], [-0.001, 1.543, -7.087], [0.001, 4.622, -7.085], [3.077, 4.622, -7.085], [3.079, 1.543, -7.086], [1.539, 4.62, -5.989], [4.618, 1.542, -5.99], [1.539, 1.542, -5.992], [4.618, 4.62, -5.99], [1.539, 0.003, -4.902], [1.539, 3.079, -4.902], [4.617, 0.002, -4.902], [4.617, 3.081, -4.902], [3.079, 3.079, -3.81], [3.079, 0.0, -3.81], [6.157, 3.079, -3.81], [6.157, 0.0, -3.81], [3.079, 4.618, -2.721], [3.079, 1.539, -2.721], [6.157, 4.618, -2.721], [6.157, 1.539, -2.721], [4.618, 1.539, -1.633], [4.618, 4.618, -1.633], [1.539, 1.539, -1.633], [1.539, 4.618, -1.633], [4.618, 3.079, -0.544], [4.618, 0.0, -0.544], [1.539, 3.079, -0.544], [1.539, 0.0, -0.544], [0.0, 0.0, 0.544], [0.0, 3.079, 0.544], [3.079, 0.0, 0.544], [3.079, 3.079, 0.544], [0.0, 1.539, 1.633], [0.0, 4.618, 1.633], [3.079, 1.539, 1.633], [3.079, 4.618, 1.633], [1.539, 4.618, 2.721], [1.539, 1.539, 2.721], [4.618, 4.618, 2.721], [4.618, 1.539, 2.721], [1.539, 0.0, 3.81], [1.539, 3.079, 3.81], [4.618, 0.0, 3.81], [4.618, 3.079, 3.81], [3.079, 3.077, 4.899], [3.079, -0.002, 4.899], [6.158, 3.077, 4.899], [6.157, -0.002, 4.899], [3.079, 4.616, 5.994], [6.157, 1.538, 5.994], [3.078, 1.538, 5.994], [6.156, 4.615, 5.994], [1.54, 4.612, 7.08], [1.54, 1.537, 7.081], [4.618, 1.536, 7.08], [4.618, 4.613, 7.081], [1.54, 6.153, 8.167], [4.618, -0.004, 8.168], [1.54, 3.075, 8.173], [4.619, 3.074, 8.172], [3.08, -0.005, 9.265], [0.002, -0.005, 9.265], [3.081, 3.073, 9.274], [0.001, 3.073, 9.274], [6.154, 4.622, 11.114], [3.076, 4.621, 11.114], [3.076, 1.52, 11.114], [6.154, 1.52, 11.114], [1.535, 3.069, 12.672], [4.614, 3.069, 12.674], [1.535, 6.147, 12.698], [4.614, 6.147, 12.699], [3.074, 1.541, 14.065], [6.154, 1.541, 14.065], [6.154, 4.602, 14.065], [3.074, 4.602, 14.065], [4.615, 6.151, 15.845], [4.615, 3.072, 15.856], [1.536, 6.151, 15.846], [1.536, 3.072, 15.856], [3.075, 4.609, 17.292], [3.075, 1.528, 17.292], [6.154, 4.609, 17.292], [6.154, 1.528, 17.292], [4.615, 6.15, 18.735], [4.614, 3.071, 18.735], [1.536, 6.149, 18.736], [1.536, 3.071, 18.736]]}, "structure_relaxed_in_r2scan": {"lattice_angstrom": [[6.157, 0.0, 0.0], [0.0, 6.157, 0.0], [3.075, -0.018, 35.787]], "species": ["Pd", "Pd", "Pd", "Pd", "Ti", "Ti", "Ti", "Ti", "Pd", "Pd", "Pd", "Pd", "Si", "Si", "Si", "Si", "C", "C", "C", "C", "Si", "Si", "Si", "Si", "C", "C", "C", "C", "Si", "Si", "Si", "Si", "C", "C", "C", "C", "Si", "Si", "Si", "Si", "C", "C", "C", "C", "Si", "Si", "Si", "Si", "C", "C", "C", "C", "Si", "Si", "Si", "Si", "C", "C", "C", "C", "Si", "Si", "Si", "Si", "C", "C", "C", "C", "Si", "Si", "Si", "Si", "C", "C", "C", "C", "Si", "Si", "Si", "Si", "C", "C", "C", "C", "Si", "Si", "Si", "Si", "Pd", "Pd", "Pd", "Pd", "Ti", "Ti", "Ti", "Ti", "Pd", "Pd", "Pd", "Pd", "Pd", "Pd", "Pd", "Pd", "Ti", "Ti", "Ti", "Ti", "Pd", "Pd", "Pd", "Pd"], "cartesian_positions_angstrom": [[6.16, 4.63, -15.189], [6.16, 1.551, -15.189], [3.077, 4.63, -15.189], [3.077, 1.551, -15.189], [4.619, 0.011, -13.788], [4.619, 3.09, -13.789], [1.54, 0.011, -13.782], [1.54, 3.09, -13.783], [-0.002, 4.627, -12.242], [3.082, 1.549, -12.242], [3.082, 4.627, -12.242], [6.155, 1.549, -12.242], [1.54, 1.542, -10.355], [4.618, 4.62, -10.353], [1.54, 4.62, -10.355], [4.618, 1.542, -10.353], [1.539, 3.081, -9.264], [1.539, 0.002, -9.265], [4.618, 3.081, -9.263], [4.618, 6.16, -9.264], [6.157, 3.08, -8.174], [0.0, 0.002, -8.174], [3.078, 3.08, -8.174], [3.078, 0.002, -8.174], [-0.0, 1.54, -7.083], [0.0, 4.62, -7.083], [3.078, 4.62, -7.083], [3.079, 1.54, -7.083], [1.539, 4.619, -5.991], [4.618, 1.54, -5.992], [1.539, 1.54, -5.992], [4.618, 4.619, -5.992], [1.539, 0.001, -4.901], [1.539, 3.079, -4.9], [4.618, 0.0, -4.901], [4.618, 3.08, -4.901], [3.079, 3.079, -3.81], [3.079, 0.0, -3.81], [6.157, 3.079, -3.81], [6.157, 0.0, -3.81], [3.079, 4.618, -2.721], [3.079, 1.539, -2.721], [6.157, 4.618, -2.721], [6.157, 1.539, -2.721], [4.618, 1.539, -1.633], [4.618, 4.618, -1.633], [1.539, 1.539, -1.633], [1.539, 4.618, -1.633], [4.618, 3.079, -0.544], [4.618, 0.0, -0.544], [1.539, 3.079, -0.544], [1.539, 0.0, -0.544], [0.0, 0.0, 0.544], [0.0, 3.079, 0.544], [3.079, 0.0, 0.544], [3.079, 3.079, 0.544], [0.0, 1.539, 1.633], [0.0, 4.618, 1.633], [3.079, 1.539, 1.633], [3.079, 4.618, 1.633], [1.539, 4.618, 2.721], [1.539, 1.539, 2.721], [4.618, 4.618, 2.721], [4.618, 1.539, 2.721], [1.539, 0.0, 3.81], [1.539, 3.079, 3.81], [4.618, 0.0, 3.81], [4.618, 3.079, 3.81], [3.078, 3.078, 4.899], [3.079, -0.0, 4.9], [6.157, 3.078, 4.899], [6.157, -0.0, 4.9], [3.078, 4.616, 5.989], [6.157, 1.54, 5.989], [3.079, 1.54, 5.989], [6.157, 4.616, 5.989], [1.539, 4.614, 7.079], [1.539, 1.542, 7.079], [4.618, 1.541, 7.079], [4.618, 4.615, 7.078], [1.539, 6.157, 8.161], [4.618, -0.001, 8.162], [1.539, 3.077, 8.173], [4.618, 3.078, 8.172], [3.078, -0.002, 9.246], [0.0, -0.002, 9.246], [3.079, 3.077, 9.267], [-0.0, 3.077, 9.267], [6.155, 4.642, 11.141], [3.076, 4.642, 11.141], [3.076, 1.509, 11.142], [6.155, 1.509, 11.142], [1.537, 3.075, 12.652], [4.615, 3.075, 12.652], [1.536, 6.153, 12.708], [4.615, 6.153, 12.708], [3.076, 1.554, 14.078], [6.154, 1.554, 14.078], [6.154, 4.595, 14.079], [3.076, 4.595, 14.079], [4.615, 6.152, 15.873], [4.615, 3.073, 15.893], [1.536, 6.152, 15.873], [1.536, 3.073, 15.893], [3.075, 4.614, 17.333], [3.075, 1.531, 17.333], [6.154, 4.614, 17.333], [6.154, 1.531, 17.333], [4.615, 6.151, 18.783], [4.615, 3.073, 18.783], [1.536, 6.151, 18.785], [1.536, 3.073, 18.785]]}}], "notes_on_the_results": {"notes": ["the search could add or remove atoms at the chemical potentials given, as if from a reservoir, and the interface energy includes what that gained; had the two crystals been their only source, with pure elements left over, the same cells would give 1.38 J/m², or less if those elements reacted in turn"]}, "run_times": ["structure search with the learned potential PET-MAD, 3 runs (112 to 141 atoms): 648 to 1,367 s each on 16 vCPUs (AMD EPYC).", "r²SCAN relaxation in our DFT code (112 atoms): 96 s on 16 vCPUs (AMD EPYC).", "r²SCAN single point in our DFT code (112 atoms): 316 s on 16 vCPUs (AMD EPYC)."]}